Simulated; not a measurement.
{"formula": "C6H14AgClN2O4", "space_group": "P2_1/m", "property": "relaxed structure and formation energy", "method": {"name": "r²SCAN+rVV10", "program": "dft", "known_error": "On molecular and organic crystals with hydrogen in our tests, none with a Hubbard U, it put 14 formation energies 0.1 eV per atom below their measured enthalpies, and made volumes 5% too small, on average. Its competing phases and elements may have used any of our builds. Put on one zero, their energies agreed within 0.13 meV per atom in nine of ten, but about one magnetic run in fifty ended in another state."}, "notes": ["The hull is built from a list of measured and predicted phases of these elements, in the same method. Most of those were relaxed by a learned potential and then loosely by DFT, which in a few left the potential's cell as it was.", "In our tests the cohesive energies of 22 transition metals missed by 0.4 eV per atom on average, and a compound carries its elements' errors in proportion.", "The formation energy leaves out zero-point energy, which matters with so much hydrogen, and in our tests those of compounds rich in N–H bonds lay 0.06 to 0.19 eV per atom below their measured enthalpies.", "An organic compound can lie far above the hull and still keep, since its bonds change only over high barriers.", "The groups are judged by their atoms' distances, and leave out bonds to metals.", "A label such as C1 counts that element's sites, in the structure's order.", "The formation energy is relative to fcc Ag, graphite, O₂ molecules, N₂ molecules, H₂ molecules and Cl₂ molecules.", "Our list of phases has no other structure of this formula, so none was compared.", "r²SCAN+rVV10 puts Cu's and Ag's filled d levels too high, so such a compound's gap is typically 0.6 to 1.1 eV too narrow, and can close."], "values": {"formation_energy_eV_per_atom": -0.206, "energy_above_hull_meV_per_atom": 445, "cohesive_energy_eV_per_atom": 3.94, "band_gap_eV": 4.8, "gap_is_direct": false, "least_direct_gap_eV": 4.89, "density_g_per_cm3": 2.22, "volume_Å3_per_atom": 8.6, "magnetic_order": "none", "covalent_groups_of_non_metals_per_formula_unit": {"C6H14N2": 1, "ClO4": 1}, "dimensions_of_bonding": 1, "is_polar": false, "nearest_neighbours_Å": {"N–H": 1.02, "C–H": 1.09, "O–Cl": 1.45, "Ag–N": 2.15}, "neighbours": {"Ag": "2 N at 2.15 Å (180° apart) and 2 O at 3.01 Å [AgN₂O₂, flat, with angles of 74, 106 and 180°]", "C1, C2 and C4": "2 H at 1.09 to 1.10 Å (107 to 108° apart) and 2 C at 1.52 Å (C–C–C 111 to 113°)", "C3": "1 H at 1.10 Å, 1 N at 1.48 Å and 2 C at 1.52 Å", "O1": "1 Cl at 1.45 Å and 2 Ag at 3.01 Å", "O2 and O3": "1 Cl at 1.45 to 1.46 Å", "N": "2 H at 1.02 Å (107° apart), 1 C at 1.48 Å and 1 Ag at 2.15 Å (C–N–Ag 115°)", "H1, H2, H3, H4, H7, H8 and H9": "1 C at 1.09 to 1.10 Å", "H5": "1 N at 1.02 Å, facing 1 O at 2.31 Å (N–H···O 146°)", "H6": "1 N at 1.02 Å, facing 1 O at 2.14 Å (N–H···O 170°)", "Cl": "4 O (3 at 1.45 and 1 at 1.46 Å)"}, "shortest_distances_of_other_pairs_Å": {"Ag–C": 3.09}, "lowest_mixture_of_other_formulas": [{"formula": "H2O", "space_group": "R-3", "share_of_atoms": 0.268, "formation_energy_eV_per_atom": -1.067, "structure_is_from": "the Materials Project"}, {"formula": "NH4Cl", "space_group": "P-43m", "share_of_atoms": 0.214, "formation_energy_eV_per_atom": -0.706, "structure_is_from": "the Materials Project"}, {"formula": "C", "share_of_atoms": 0.205}, {"formula": "(NH4)2CO3·H2O", "space_group": "Pnma", "share_of_atoms": 0.152, "formation_energy_eV_per_atom": -0.855, "structure_is_from": "OQMD"}, {"formula": "NH3·H2O", "space_group": "Pbca", "share_of_atoms": 0.125, "formation_energy_eV_per_atom": -0.675}, {"formula": "Ag", "share_of_atoms": 0.036}], "energy_above_that_mixture_meV_per_atom": 445}, "measured": ["Measured at 150 K: a = 6.345 Å, b = 9.876 Å, c = 8.477 Å and β = 106.70° (Inorganic Chemistry, 2004; COD 4311454). The relaxed volume is 5.3% smaller. In the measured cell, the relaxed fractional coordinates put every atom but H within 0.10 Å of its measured place, and every H within 0.24 Å. A measured place of H is often rough, above all where it was found with X-rays, which hardly see H and put it too near the atom that it is bonded to.", "Measured: volume 9.09 Å³/atom (150 K, diffraction)."], "structure": {"cell": {"a": 6.211, "b": 9.758, "c": 8.314, "beta": 107.01}, "sites": [["Ag", "2a", 0, 0, 0], ["C", "2e", 0.2537, 0.25, 0.2554], ["C", "2e", 0.6882, 0.25, 0.1935], ["C", "4f", 0.3947, 0.1204, 0.2828], ["C", "4f", 0.4544, 0.6205, 0.8316], ["O", "2e", 0.0982, 0.25, 0.8217], ["O", "2e", 0.4313, 0.25, 0.7361], ["O", "4f", 0.1084, 0.1281, 0.5782], ["N", "4f", 0.2416, 0.0002, 0.2455], ["H", "2e", 0.1428, 0.25, 0.3351], ["H", "2e", 0.148, 0.25, 0.1238], ["H", "2e", 0.7882, 0.25, 0.1049], ["H", "2e", 0.8068, 0.25, 0.3202], ["H", "4f", 0.1535, 0.5062, 0.3314], ["H", "4f", 0.3352, 0.5872, 0.2577], ["H", "4f", 0.3464, 0.5297, 0.8078], ["H", "4f", 0.438, 0.1157, 0.038], ["H", "4f", 0.4991, 0.115, 0.4147], ["Cl", "2e", 0.1858, 0.25, 0.678]], "relaxed_in": "r²SCAN+rVV10", "before_relaxation": {"source": "a measured one from the Crystallography Open Database", "space_group": "P2_1/m", "cell": {"a": 6.345, "b": 9.876, "c": 8.477, "beta": 106.7}, "sites": [["Ag", "2a", 0, 0, 0], ["C", "2e", 0.2445, 0.25, 0.2507], ["C", "2e", 0.6761, 0.25, 0.1977], ["C", "4f", 0.3822, 0.1219, 0.2795], ["C", "4f", 0.4654, 0.6214, 0.829], ["O", "2e", 0.1089, 0.25, 0.8214], ["O", "2e", 0.4254, 0.25, 0.7283], ["O", "4f", 0.1096, 0.1305, 0.5822], ["N", "4f", 0.2334, 0.0019, 0.2409], ["H", "2e", 0.148, 0.25, 0.32], ["H", "2e", 0.164, 0.25, 0.137], ["H", "2e", 0.763, 0.25, 0.121], ["H", "2e", 0.779, 0.25, 0.311], ["H", "4f", 0.1571, 0.5029, 0.318], ["H", "4f", 0.3188, 0.5747, 0.252], ["H", "4f", 0.3687, 0.5408, 0.8034], ["H", "4f", 0.4464, 0.1157, 0.054], ["H", "4f", 0.4718, 0.1179, 0.3976], ["Cl", "2e", 0.188, 0.25, 0.6783]]}}, "notes_on_the_results": {"notes": ["DFT reaches this structure both by itself and after a learned potential has taken the relaxation's first steps. No distortion of lower symmetry was looked for, except any that an order of spins or orbitals brings, so the crystal may be unstable against one.", "Its volume ends 5% smaller than in the measured structure from which it began. The calculation leaves out thermal and zero-point expansion.", "Through its 2 O and 2 N, Ag shares corners with 2 Ag (Ag–O–Ag 108°) and 2 Cl. Through its 4 O, Cl shares corners with 2 Ag. That count leaves out C.", "The strongest bonds, judged by their lengths, form chains and separate ClO₄ groups, and the shortest contact between those is H–H at 2.05 Å. That joins two of one kind of part, and not parts of different kinds. Between atoms other than H it is O–O at 2.95 Å.", "The relaxed crystal is itself among the listed phases, and the Materials Project or the COD lists a sample in its space group.", "No moments survive from a start with parallel spins.", "The band gap is indirect, from the zone-boundary point k = (0.5, 0, −0.5) to a point near k = (0.24, 0, 0.13). The least direct gap lies at a point near k = (0.18, 0, 0.17). Here k is in the reciprocal axes of the conventional cell."]}, "run_times": {"relaxation_and_ground_state": ["The learned potential PET-MAD, first guess at the structure, which DFT may not use (56 atoms): 20 s on 4 vCPUs (Intel Xeon).", "r²SCAN+rVV10 single point, 2 runs (56 atoms, 20 k-points, spin-polarised): 14 to 15 s each on 16 vCPUs (AMD EPYC).", "r²SCAN+rVV10 relaxation, 5 runs (56 atoms): from 14 s (20 k-points, 2 steps) to 27 s (20 k-points, 12 steps) on 16 vCPUs (AMD EPYC), summing to 97 s.", "r²SCAN+rVV10 single point with band energies, 2 runs (56 atoms, 20 k-points): 15 s (bands at 33 k-points) and 18 s (bands at 72 k-points) on 16 vCPUs (AMD EPYC).", "Together these used 44 vCPU-minutes."]}}